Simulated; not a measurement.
{"formula": "YGa3(BO3)4", "space_group": "R32", "property": "Raman spectrum", "method": {"name": "harmonic modes at Γ, from force constants, Born charges and Raman tensors by perturbation theory in r²SCAN, with Placzek's formula for a powder's areas at 532 nm and 300 K, off resonance", "program": "The DFT code, with our own scripts for the modes, their symmetries and their areas", "known_error": "In our tests on 40 insulators, half of 110 measured Raman lines were met within 1.4%, and nine in ten within 7%; the line of largest area was the one that is measured strongest in 8 of 10 crystals (whose spectra we took from memory), and no efficiency was set against a measured one."}, "notes": ["Strongest means of largest area. Widths aren't calculated, and a narrow line may stand taller.", "Only a few kinds of bond are examined in naming a mode's motion, so it may also stretch others.", "Stability away from Γ wasn't calculated.", "The remaining notes are on the crystal's structure and ground state.", "The gap in r²SCAN is typically 20 to 30% too narrow, by our tests."], "values": {"lines_allowed_by_symmetry": 26, "strongest_line_cm-1": 375, "strongest_line_percent_of_area": 18, "strongest_line_efficiency_1e-9_per_cm_per_sr": 8.4, "total_efficiency_1e-9_per_cm_per_sr": 45, "lines": [{"frequency_cm-1": 104, "symmetry": "E", "area_percent_of_strongest": 4, "kinetic_energy_and_motion": "Y 55%, Ga 22%, O 22%"}, {"frequency_cm-1": 168, "symmetry": "E", "area_percent_of_strongest": 26, "kinetic_energy_and_motion": "Ga 58%, O 31%"}, {"frequency_cm-1": 186, "symmetry": "A1", "area_percent_of_strongest": 5, "kinetic_energy_and_motion": "Ga 70%, O 22%"}, {"frequency_cm-1": 211, "symmetry": "E", "area_percent_of_strongest": 15, "kinetic_energy_and_motion": "O 64%, Ga 27%"}, {"frequency_cm-1": 236, "symmetry": "E", "area_percent_of_strongest": 3, "kinetic_energy_and_motion": "Ga 49%, O 40%"}, {"frequency_cm-1": 271, "symmetry": "E", "area_percent_of_strongest": 10, "kinetic_energy_and_motion": "O 60%, Ga 33%"}, {"frequency_cm-1": 279, "symmetry": "E", "area_percent_of_strongest": 15, "kinetic_energy_and_motion": "O 75%, Ga 21%"}, {"frequency_cm-1": 312, "symmetry": "A1", "area_percent_of_strongest": 11, "kinetic_energy_and_motion": "O 78%, Ga 20%"}, {"frequency_cm-1": 336, "symmetry": "E", "area_percent_of_strongest": 53, "kinetic_energy_and_motion": "O 84%"}, {"frequency_cm-1": 375, "symmetry": "E", "area_percent_of_strongest": 100, "kinetic_energy_and_motion": "O 82%; turns BO₃ groups"}, {"frequency_cm-1": 406, "symmetry": "E", "area_percent_of_strongest": 14, "kinetic_energy_and_motion": "O 77%, Ga 15%; stretches Ga–O"}, {"frequency_cm-1": 419, "symmetry": "E", "area_percent_of_strongest": 19, "kinetic_energy_and_motion": "O 68%, B 21%; stretches Ga–O"}, {"frequency_cm-1": 469, "symmetry": "E", "area_percent_of_strongest": 26, "kinetic_energy_and_motion": "O 81%; stretches Ga–O"}, {"frequency_cm-1": 494, "symmetry": "A1", "area_percent_of_strongest": 5, "kinetic_energy_and_motion": "O 81%; stretches Ga–O"}, {"frequency_cm-1": 596, "symmetry": "E", "area_percent_of_strongest": 26, "kinetic_energy_and_motion": "O 90%; bends BO₃ groups"}, {"frequency_cm-1": 651, "symmetry": "A1", "area_percent_of_strongest": 23, "kinetic_energy_and_motion": "O 94%; bends BO₃ groups"}, {"frequency_cm-1": 654, "symmetry": "E", "area_percent_of_strongest": 1, "kinetic_energy_and_motion": "O 85%; bends BO₃ groups"}, {"frequency_cm-1": 688, "symmetry": "E", "area_percent_of_strongest": "<1", "kinetic_energy_and_motion": "O 81%, B 19%; bends BO₃ groups"}, {"frequency_cm-1": 743, "symmetry": "E", "area_percent_of_strongest": 58, "kinetic_energy_and_motion": "B 57%, O 43%; bends BO₃ groups"}, {"frequency_cm-1": 967, "symmetry": "A1", "area_percent_of_strongest": 4, "kinetic_energy_and_motion": "O 100%; stretches B–O symmetrically"}, {"frequency_cm-1": 980, "symmetry": "E", "area_percent_of_strongest": "<1", "kinetic_energy_and_motion": "O 99%; stretches B–O symmetrically"}, {"frequency_cm-1": 1005, "symmetry": "A1", "area_percent_of_strongest": 29, "kinetic_energy_and_motion": "O 97%; stretches B–O symmetrically"}, {"frequency_cm-1": 1247, "symmetry": "E", "area_percent_of_strongest": 2, "kinetic_energy_and_motion": "B 75%, O 25%; stretches B–O antisymmetrically"}, {"frequency_cm-1": 1277, "symmetry": "E", "area_percent_of_strongest": 52, "kinetic_energy_and_motion": "B 70%, O 30%; stretches B–O antisymmetrically"}, {"frequency_cm-1": 1287, "symmetry": "A1", "area_percent_of_strongest": 9, "kinetic_energy_and_motion": "B 71%, O 28%; stretches B–O antisymmetrically"}, {"frequency_cm-1": 1325, "symmetry": "E", "area_percent_of_strongest": 32, "kinetic_energy_and_motion": "B 72%, O 28%; stretches B–O antisymmetrically"}], "optical_modes_by_where_symmetry_allows_them": {"Raman": "7A1", "infrared": "12A2", "Raman and infrared": "19E"}, "mean_electronic_permittivity": 3.33}, "structure": {"cell": {"a": 9.45, "c": 7.433}, "sites": [["Y", "3a", 0, 0, 0], ["Ga", "9d", 0.5511, 0, 0], ["B", "3b", 0, 0, 0.5], ["B", "9e", 0.4465, 0, 0.5], ["O", "9e", 0.5919, 0, 0.5], ["O", "9e", 0.8543, 0, 0.5], ["O", "18f", 0.0272, 0.2123, 0.1832]], "relaxed_in": "r²SCAN", "starting_structure": "a calculated one from the Materials Project"}, "ground_state": {"method": "r²SCAN", "program": "dft", "energy_above_hull_meV_per_atom": 5, "magnetic_order": "none"}, "notes_on_the_results": {"notes": ["For the three strongest lines, the sites with at least 15% of the kinetic energy are: O3 (49%), O1 (16%) and O2 (16%) in the E line at 375 cm⁻¹; B2 (56%) and O3 (34%) in the E line at 743 cm⁻¹; O2 (39%) and O3 (36%) in the E line at 336 cm⁻¹. An element's sites are numbered in the structure's order.", "Polar modes are given at their transverse frequencies, with only the Raman area that is scattered within about 15 cm⁻¹ of those. Their longitudinal and oblique waves scatter at other frequencies, up to 1442 cm⁻¹, and are left out of the lines, the total and the shares."]}, "run_times": {"this_property": ["r²SCAN DFPT Γ-point phonons, permittivity and Born charges with their ground state (20 atoms, 54 k-points, further k-points of its own for the field's response): 78 s on 4 vCPUs (AMD EPYC 9R45).", "r²SCAN DFPT Raman tensors and χ⁽²⁾ with their ground state (20 atoms, 3×3×3 k-mesh, further k-points of its own for the field's response): 57 s on 16 vCPUs (Intel Xeon).", "Together these used 20 vCPU-minutes."]}}